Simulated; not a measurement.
{"formula": "RbNaAu2Se2", "space_group": "Amm2", "property": "refractive index and optical absorption", "method": {"name": "r²SCAN+rVV10 by independent particles, moved to HSE06's gap, without excitons, local fields, phonons or spin–orbit coupling", "program": "dft", "known_error": "In our tests on 54 crystals with direct gaps over 1.2 eV, it missed the refractive index measured below the gap by 3% on average, while Abbe numbers were about a quarter too high, and absorption near the edge was often only half the measured."}, "notes": ["If p, d or f levels of Au form a band edge, spin–orbit coupling mixes them, which can brighten a weak or forbidden transition, though not one that parity forbids, and can shrink the spread between polarisations.", "The onsets share the error of HSE06's gap. In our tests on 150 semiconductors to which it gave 1 to 4 eV, HSE06 missed the measured gap by 0.3 eV on average, and was up to about 1 eV too narrow in ionic ones.", "Coordinates of k are in the reciprocal axes of the conventional cell.", "The remaining notes are on the crystal's structure and ground state.", "The gap in r²SCAN+rVV10 is typically 20 to 30% too narrow, by our tests.", "With spin–orbit coupling a gap in r²SCAN+rVV10 is usually too narrow, so it needn't be nearer the real one than the gap without."], "caution": "Some of these results are doubtful; see the notes after them.", "structure": {"cell": {"a": 6.272, "b": 6.328, "c": 8.655}, "sites": [["Rb", "2a", 0, 0, 0], ["Na", "2b", 0.5, 0, 0.32], ["Au", "4c", 0.2417, 0, 0.6163], ["Se", "2a", 0, 0, 0.3923], ["Se", "2b", 0.5, 0, 0.8252]], "relaxed_in": "r²SCAN+rVV10", "starting_structure": "a calculated one from the Open Quantum Materials Database"}, "values": {"refractive_index_at_long_wavelengths": 2.32, "electronic_permittivity": 5.39, "refractive_index_at_589_nm": 2.5, "refractive_index_at_589_nm_by_polarisation": {"along a": 2.73, "along b": 2.16, "along c": 2.58}, "birefringence_at_long_wavelengths": 0.454, "birefringence_at_589_nm": 0.572, "abbe_number": null, "onset_of_direct_absorption_at_1_per_μm_eV": 3.08, "onset_above_band_gap_eV": 0.72, "onset_of_direct_absorption_at_10_per_μm_eV": 3.25, "direct_absorption_at_589_nm_per_μm": 0, "efficiency_of_an_ideal_solar_cell_0.5_μm_thick_by_direct_absorption_percent": 3.7}, "ground_state": {"method": "r²SCAN+rVV10", "program": "dft", "energy_above_hull_meV_per_atom": 50, "magnetic_order": "none"}, "notes_on_the_results": {"notes": ["Every transition is moved up by 0.55 eV, which makes the least direct gap 2.84 eV, as in HSE06. The band gap in HSE06 is 2.36 eV, and without phonons nothing is absorbed between the two.", "The transition across r²SCAN+rVV10's least direct gap, at a point near k = (0, 0, 0.22), is weak: its Kane energy 2|p|²/m is 0.11 eV, as a mean over polarisations (0.00 along a, 0.33 along b and 0.00 along c). The first transition at that point whose mean Kane energy is 1 eV or more lies 0.43 eV higher.", "Some polarisation reaches 1 per μm at 2.87 eV, and at 3.23 eV all of them do, a spread of 0.36 eV. By axis, it is first reached at 3.23 eV along a, 2.87 eV along b and 3.04 eV along c. In between, the strongest absorption falls back to 1.6 per μm, at 3.06 eV.", "Up to 10 eV, the mean ε₂, smoothed by 0.1 eV, has peaks of 8.4 at 5.2 eV and 6.8 at 6.2 eV.", "The mean index rises by 0.1689 from 656 to 486 nm, for an Abbe number of 8.9, which doesn't count, since with phonons the crystal would absorb some of that light across its indirect gap.", "Sunlight (AM1.5G) offers 8.1 mA/cm² above the band gap of 2.36 eV, of which a film 500 nm thick on a mirror, with no reflection at its front, absorbs 2.0 by direct transitions. With only the radiative loss of a perfect absorber with that gap, a film's efficiency would be 3.7%. With so indirect a gap a real film also absorbs with a phonon's help, as silicon does, and could be far more efficient.", "Spin–orbit coupling, which is left out, narrows the least direct gap by 0.11 eV, and may move the onsets by as much."]}, "run_times": {"this_property": ["HSE06 single point with band energies (6 atoms, 64 k-points, bands at 2 k-points): 36 s on 16 vCPUs (Intel Xeon).", "r²SCAN+rVV10 single point with independent-particle optics (6 atoms, 128 k-points, 64-point k-mesh for the optics, 75 bands, k·p interpolation between the k-points): 73 s on 4 vCPUs (Intel Xeon).", "r²SCAN+rVV10 single point with independent-particle optics (6 atoms, 128 k-points, 1 k-point for the optics, 12 empty bands): 48 s on 4 vCPUs (Intel Xeon).", "Together these used 18 vCPU-minutes."]}}